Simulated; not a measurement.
{"formula": "Tl2AcScTe4", "space_group": "P2/m", "property": "effective masses", "method": {"name": "r²SCAN+rVV10 without spin–orbit coupling or phonons, as the bare bands' conductivity masses, averaged over each edge's carriers at 300 K", "program": "The DFT code and BoltzTraP2 26.3.1", "known_error": "In our tests against HSE06 with spin–orbit coupling, r²SCAN's mean masses were 8% off for the electrons of 12 semiconductors and 13% off for the holes of nine, which were mostly too light."}, "notes": ["A carrier's mass is the harmonic mean over directions.", "The distance to the next band is the least at one k-point, among the states within 0.1 eV of the edge.", "Spin–orbit coupling on its heavy atoms can change the masses markedly.", "Coordinates of k are in the reciprocal axes of the conventional cell.", "The remaining notes are on the crystal's structure and ground state.", "Without spin–orbit coupling, a narrow gap in r²SCAN+rVV10 of a compound of Sb, Te, Hg or Tl can be too wide as well as too narrow.", "With spin–orbit coupling a gap in r²SCAN+rVV10 is usually too narrow, so it needn't be nearer the real one than the gap without."], "structure": {"cell": {"a": 7.86, "b": 4.499, "c": 8.428, "beta": 107.6}, "sites": [["Tl", "1a", 0, 0, 0], ["Tl", "1e", 0.5, 0.5, 0], ["Sc", "1f", 0, 0.5, 0.5], ["Ac", "1g", 0.5, 0, 0.5], ["Te", "2m", 0.211, 0, 0.7104], ["Te", "2n", 0.2304, 0.5, 0.2756]], "relaxed_in": "r²SCAN+rVV10", "starting_structure": "a calculated one from the Alexandria database"}, "values": {"electron_mass_mₑ": 0.74, "electron_masses_by_direction_mₑ": {"along a": 0.45, "along b": 0.58, "normal to the ab plane": 7.5}, "electron_density_of_states_mass_mₑ": 0.98, "effective_density_of_conduction_states_at_300_K_per_cm3": 2.4e+19, "conduction_bottom_at": "zone-boundary point k = (0.5, 0.5, 0)", "distance_to_the_next_conduction_band_eV": 0.25, "hole_mass_mₑ": 0.24, "hole_masses_by_direction_mₑ": {"at 8° from the normal to the ab plane": 0.18, "at 8° from a": 0.28, "along b": 0.3}, "hole_density_of_states_mass_mₑ": 0.24, "effective_density_of_valence_states_at_300_K_per_cm3": 2.9e+18, "valence_top_at": "zone-boundary point k = (0, 0, 0.5)", "distance_to_the_next_valence_band_eV": 0.87}, "ground_state": {"method": "r²SCAN+rVV10", "program": "dft", "energy_above_hull_meV_per_atom": 57, "magnetic_order": "none"}, "run_times": {"this_property": ["r²SCAN+rVV10 single point with band energies, 6 runs (8 atoms, 80 k-points): from 8 s (bands at 48 k-points) to 61 s (bands at 320 k-points) on 16 vCPUs, summing to 3.7 min.", "BoltzTraP2, band interpolation and Boltzmann transport (8 atoms, 3 bands, 620 irreducible k-points): 28 s on 4 vCPUs (Intel Xeon).", "Together these used 61 vCPU-minutes."]}}